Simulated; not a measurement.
{"formula": "Na2AgSnCl8", "space_group": "P-1", "property": "effective masses", "method": {"name": "r²SCAN+rVV10 without spin–orbit coupling or phonons, as the bare bands' conductivity masses, averaged over each edge's carriers at 300 K", "program": "The DFT code and BoltzTraP2 26.3.1"}, "notes": ["A carrier's mass is the harmonic mean over directions.", "The distance to the next band is the least at one k-point, among the states within 0.1 eV of the edge.", "The moments are held in their order, which a real crystal may have lost at 300 K. Another order, even of nearly the same energy, can halve or double a heavy mass.", "Values are capped at 50 mₑ. A heavier mass is only rough, and the interpolation's noise can make it far too light.", "The remaining notes are on the crystal's structure and ground state.", "Without a U, the gap in r²SCAN+rVV10 of a compound with moments on an open d shell can be several times too narrow.", "r²SCAN+rVV10 can choose the wrong magnetic order, or give one to a crystal that really has none."], "caution": "Some of these results are doubtful; see the notes after them.", "values": {"electron_mass_mₑ": 19, "electron_masses_by_direction_mₑ": {"at 20° from [1−10]": 11, "at 17° from the normal to the ab plane": 17, "at 12° from [110]": "over 50"}, "electron_density_of_states_mass_mₑ": 11, "effective_density_of_conduction_states_at_300_K_per_cm3": 8.8e+20, "distance_to_the_next_conduction_band_of_its_spin_eV": 1.7, "hole_mass_mₑ": 22, "hole_masses_by_direction_mₑ": {"at 16° from the normal to the ab plane": 12, "at 6° from a": 26, "at 5° from the normal to the ac plane": "over 50"}, "hole_density_of_states_mass_mₑ": 13, "effective_density_of_valence_states_at_300_K_per_cm3": 1.2e+21, "distance_to_the_next_valence_band_of_its_spin_eV": 0.32}, "structure": {"cell": {"a": 6.414, "b": 6.897, "c": 7.782, "alpha": 71.89, "beta": 69.83, "gamma": 72.33}, "sites": [["Na", "2i", 0.44, 0.3811, 0.2868], ["Ag", "1a", 0, 0, 0], ["Sn", "1b", 0, 0, 0.5], ["Cl", "2i", 0.2352, 0.0884, 0.6498], ["Cl", "2i", 0.2154, 0.6388, 0.5481], ["Cl", "2i", 0.2713, 0.0876, 0.1966], ["Cl", "2i", 0.2123, 0.6467, 0.032]], "relaxed_in": "r²SCAN+rVV10", "starting_structure": "a calculated one from the Alexandria database"}, "ground_state": {"method": "r²SCAN+rVV10", "program": "dft", "energy_above_hull_meV_per_atom": 47, "magnetic_order": "antiferromagnetic"}, "notes_on_the_results": {"notes": ["Electrons: 11.4 mₑ at 20° from [1−10], 17.0 at 17° from the normal to the ab plane and 75 at 12° from [110], with a harmonic mean of 18.8. Their density-of-states mass, with all bands and valleys, is 10.8 mₑ. At the edge's own wavevector, the next band of its spin lies 2.12 eV higher. Among the states within 0.1 eV of the edge, that vertical distance falls to about 1.70 eV.", "Holes: 11.6 mₑ at 16° from the normal to the ab plane, 26.5 at 6° from a and 74 at 5° from the normal to the ac plane, with a harmonic mean of 21.8. Their density-of-states mass, with all bands and valleys, is 13.4 mₑ. At the edge's own wavevector, the next band of its spin lies 0.47 eV lower. Among the states within 0.1 eV of the edge, that vertical distance falls to about 0.32 eV.", "The gap of these bands, 0.64 eV, is well under HSE06's, 1.61, so their edges may be other states than the real ones, or have other shapes.", "The magnetic cell is twice as large as the crystal's primitive cell. That folds the bands, so the next band can be the same one, brought from another wavevector.", "The remaining notes are on the crystal's structure and ground state.", "The crystal's relaxation moved far from the starting structure."], "on_the_method": {"known_error": "We have no test on magnets or on bands as narrow as its electrons' and holes', whose masses depend strongly on the functional, and whose real carriers often hop as small polarons."}}, "run_times": {"this_property": ["r²SCAN+rVV10 single point with band energies, 5 runs (24 atoms, 72 k-points, spin-polarised): from 17 s (bands at 1 k-point) to 2.5 min (bands at 320 k-points) on 16 vCPUs (Intel Xeon), summing to 7.2 min.", "BoltzTraP2, band interpolation and Boltzmann transport (24 atoms, 6 bands, 291 irreducible k-points): 3 s on 4 vCPUs (AMD EPYC).", "Together these used 1.9 vCPU-hours."]}}